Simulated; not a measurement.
{"formula": "Na3La3SnS8", "space_group": "R-3m", "property": "Bader charges", "method": {"name": "r²SCAN+rVV10, with Bader's analysis of the density", "program": "our DFT code", "known_error": "In our tests on over 100 crystals, our DFT code's and VASP's mean charges of an element differed by 0.01 e in the median, and by about 0.3 e at most, in perchlorates, where our DFT code's match a calculation with all the electrons."}, "notes": ["Sites are numbered by element in the order of the structure's list, and are given only where an element's atoms differ by 0.05 e or more.", "A Bader charge is not an oxidation state: in a salt it's usually smaller, and in an alloy it also counts how the atoms share the space.", "Our own script averages the atoms' charges, and gives any maximum of the density on a bond between two like atoms of a non-metal or metalloid to those atoms.", "The values leave out spin–orbit coupling.", "The remaining notes are on the crystal's structure and ground state.", "The gap in r²SCAN+rVV10 is typically 20 to 30% too narrow, by our tests."], "structure": {"cell": {"a": 8.254, "c": 19.661}, "sites": [["Na", "9d", 0.5, 0, 0.5], ["La", "9e", 0.5, 0, 0], ["Sn", "3a", 0, 0, 0], ["S", "6c", 0, 0, 0.2539], ["S", "18h", 0.1504, 0.8496, 0.0755]], "relaxed_in": "r²SCAN+rVV10", "starting_structure": "a calculated one from the Alexandria database"}, "values": {"mean_charges_e": {"Na": 0.86, "La": 1.93, "Sn": 1.69, "S": -1.26}, "charges_of_unlike_sites_e": {"S1": -1.36, "S2": -1.22}, "mean_basin_volumes_Å3": {"Na": 9.4, "La": 21.4, "Sn": 15.2, "S": 34.3}}, "ground_state": {"method": "r²SCAN+rVV10", "program": "our DFT code", "energy_above_hull_meV_per_atom": 71, "magnetic_order": "none"}, "run_times": {"this_property": ["Our DFT code, r²SCAN+rVV10 single point with Bader charges (15 atoms, 5×5×5 k-mesh): 46 s on 4 vCPUs (Intel Xeon)."]}}